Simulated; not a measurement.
{"formula": "Mg2Ni4Ga3", "space_group": "Cmce", "property": "orbital make-up of the electronic states", "method": {"name": "r²SCAN, with Löwdin's projections of the states", "program": "our DFT code", "known_error": "In our tests on 61 crystals, our DFT code and VASP agreed within 0.05 eV on a centre and 1 point on a share nine times in ten, but another choice of orbitals often changes a share by 10 to 60% of itself, and typically moves a centre by 0.1 eV, or by 0.3 for an early metal's d and 0.7 for a metal's p."}, "notes": ["Our DFT code projects the states on free atoms' orbitals, made orthogonal by Löwdin's method, and our own script averages over energy, so counts and shares are approximate.", "A shell's centre is the mean energy of the middle 80% of its filled states, over all its element's atoms, and its marks are the means around their 10% and 90% points. Its count includes its share of the bonds, so a formally empty shell has one too.", "Energies are from the Fermi level, and states are counted down to −12 eV, or −17 for Ga 4s and Ga 4p. A shell may have gaps between its marks, so its centre is a mean and needn't be a level. Weight in a distant band can pull a mark far out, and the centre too.", "Densities of states are of both spins, and are converged to about 5%, except beside narrow peaks and in dips. Those at the Fermi level are averaged over about 0.1 eV, so beside a steep edge they take in its tail.", "The rest of the states lies in shells that aren't named, such as most elements' outer s, or in no orbital, as between the atoms. Most metals' empty p shells aren't projected on, so their neighbours' counts and shares take in part of that weight."], "values": {"filled_shells": {"Ni 3d": {"electrons_per_atom": 9.0, "centre_eV": -1.88, "lower_mark_eV": -3.2, "upper_mark_eV": -0.9}, "Ga 4s": {"electrons_per_atom": 1.3, "centre_eV": -7.18, "lower_mark_eV": -9.7, "upper_mark_eV": -3.1}, "Ga 4p": {"electrons_per_atom": 2.7, "centre_eV": -3.68, "lower_mark_eV": -7.2, "upper_mark_eV": -0.9}}, "states_at_the_fermi_level_per_eV_per_atom": 0.45, "mean_states_per_eV_per_atom_in_ranges_from_the_fermi_level": {"−1.5 to 0 eV": 1.14, "−0.3 to 0 eV": 0.47, "0 to 0.3 eV": 0.42, "0 to 1.5 eV": 0.34}, "shares_at_the_fermi_level_percent": {"Ni 3d": 49, "Ga 4p": 29, "Ga 4s": 4, "the rest": 18}, "states_at_the_fermi_level_per_eV_per_atom_of_its_element": {"Ni 3d": 0.5, "Ga 4s": 0.061, "Ga 4p": 0.39}}, "structure": {"cell": {"a": 5.181, "b": 14.185, "c": 6.789}, "sites": [["Mg", "8f", 0, 0.0959, 0.4036], ["Ni", "8e", 0.25, 0.4296, 0.25], ["Ni", "8f", 0, 0.1697, 0.0158], ["Ga", "4a", 0, 0, 0], ["Ga", "8e", 0.25, 0.2616, 0.25]], "relaxed_in": "r²SCAN", "starting_structure": "a calculated one from the Alexandria database"}, "ground_state": {"method": "r²SCAN", "program": "our DFT code", "energy_above_hull_meV_per_atom": 63, "magnetic_order": "none"}, "notes_on_the_results": {"notes": ["Within 1.5 eV of the Fermi level the density of states, per eV and atom and averaged over about 0.1 eV, is highest (2.83) at −1.40 eV. It stays above half of that from −2.63 to −1.02 eV, which reaches beyond those 1.5 eV. Within 1.5 eV of the Fermi level it is lowest (0.22) at the upper end of that range."]}, "run_times": {"this_property": ["Our DFT code, r²SCAN single point with density of states (18 atoms, 294 k-points, 1,960-point k-mesh for the density of states): 2.2 min on 16 vCPUs (Intel Xeon)."]}}